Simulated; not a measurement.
{"property": "capture of carriers at a defect's level", "host": "Hf₀.₅Zr₀.₅O₂ in hafnia's polar orthorhombic form, with Hf and Zr in alternate (001) planes", "formula": "HfZrO4", "space_group": "Pc", "defect": "F on a site of O next to an interstitial O", "symbol": "F_O–O_i", "level": "(+1/0)", "lies_on": "site 2 of O's 4 kinds (2 Hf and 1 Zr at a mean 2.11 Å in the crystal)", "method": "Every value is calculated by DFT, and not measured, in our plane-wave PAW DFT code. Each is under its method's name: the screened hybrid HSE06; DD-r²SCAN, which is r²SCAN with a share of 1/ε∞ = 0.205 of unscreened exact exchange; the middle-range hybrid HISS; or plain r²SCAN, whose gap is too narrow. The cell has 144 sites, on r²SCAN's lattice, with one mean-value k-point and smooth cutoffs centred on 510 eV (HSE06 and HISS) and 570 eV (DD-r²SCAN and r²SCAN). Each charge's start came from a search of many sites, shapes and spins in r²SCAN and HSE06, on an earlier build. HSE06 relaxed those starts. To find two states that a downhill path joins, one charge's structure is then given the other charge and relaxed. Each method relaxed both states at those spins, and followed each along the line through the minima, with closed shells kept unpolarised. Lower electronic states were searched for at both minima's structures, and not at the other points. The points take a looser SCF tolerance than the default, which moved a test's energy by under 0.2 meV. Where the carrier leaves its orbital on the defect, the difference of the two curves is extended as a straight line. Levels have Kumagai and Oba's correction (Phys. Rev. B 89, 195205), and count from that method's own band edges. The ions beyond the cell are added, as a second vibration that a point charge displaces, to the relaxation energies, Huang–Rhys factors, light, barriers and cross-sections. Cross-sections follow Alkauskas, Yan and Van de Walle (Phys. Rev. B 90, 075202), on each method's anharmonic curves. All take HSE06's electron–phonon coupling with the bands within 26 meV of the edge, uncorrected for the cell's charge, and a point charge's Sommerfeld factor at HSE06's harmonic mean mass. That analysis is by our own code. There is no spin–orbit coupling, dispersion term, vibrational entropy or narrowing of the gap by vibrations.", "lab_check": {"result": "This kind missed most of the marks that were set before it was compared with measurements. Only its levels passed. The figures are HSE06's, mostly for Si, Ge and GaN, and no gate oxide or silicon nitride was checked.", "levels": "Passed in HSE06 and DD-r²SCAN, and missed in the other two. 55 of 57 were found, and missed by 0.13 eV on average (10% of the gap), and by up to 0.67. DD-r²SCAN's missed by 0.13, HISS's by 0.18 and r²SCAN's by 0.28. Differences within a host missed by 0.14 eV, which is 90% of their mean size, though those over 0.2 eV had the right sign in 93% of pairs. The only three in oxides (Ga₂O₃ and ZnO) were all about 0.4 eV too shallow (34 to 71% of their depth). HSE06's gaps of GaN and AlN are 8% too narrow, and the other hybrids' 5 to 16% too wide. Oxides' gaps may be further off.", "relaxation_energies": "Missed. 20 were too large by 0.17 eV on average (53% of the measured mean), as an offset and not a factor, and the other hybrids' were larger still. In GaN about 0.07 eV of that comes from how the measured ones are defined. Changes within a host were good to 28%, and those over 0.1 eV had the right sign in 96% of pairs. Ten phonon energies were 37% too low, largely as they leave out the ions beyond the cell.", "light": "Missed. All 16 energies were too low, by 0.45 eV on average (17%; DD-r²SCAN's missed by 12% and HISS's by 11%) and by up to 1.3 in ZnO, though changes over 0.2 eV within a host all had the right sign. Ten widths in GaN were within 11% on average, but their order was unreliable.", "cross_sections": "Missed badly. 30 of 44 got a value. The 16 that release under three times their relaxation energy were off by a median factor of 10, and by up to 10⁵. The other 14 were off by a median factor of about 6,000, and by up to 10¹⁰ or more, nearly all too low, as were all 7 at attractive centres.", "barriers": "Missed. The cross-sections' own had a value for only 11, which missed by 0.02 eV on average, or as much as their size. Of the 16 classical barriers on the curves, 8 were under 0.1 eV, and the rest were 0.12 to 2.3 eV. So a high barrier or a small cross-section here doesn't show that the real capture is slow."}, "known_error": "A random sample, of 69 levels of 25 defects, was repeated in HSE06 in a cell about twice as large, at one k-point. In gaps over 2 eV the levels moved by 0.3% of the gap on average, the relaxation energies by 1.5% of their mean and the barriers by 5% of theirs. In narrower gaps those were 1.3%, 7% and 27%, the last mostly in a few cases. Cross-sections typically moved under twofold, but at worst by over 10⁵ (in Ge). By the later, fuller set of those repeats, about one in nine distances between the minima, and one in seven Huang–Rhys factors, moved by 10% or more. Searching 26 crossings in all coordinates changed their barriers by about 20% of their mean, and lowered 5 by over 0.1 eV. In a small cell, VASP's HSE06 repeated 172 sums of the two relaxation energies to 0.3% of their mean in the wider gaps, and to 0.5% in the narrower. In one more it ended in another electronic state, and was 55% higher. A barrier that rests on an extended curve is rough. Searching 61 defects again, with three times the random moves, found a lower state at 7 of their 183 stable charges (4%).", "definitions": "Q is the mass-weighted distance along the straight line from the higher charge's minimum (x = 0) to the lower's (x = 1). A charge's relaxation energy is its energy at the other's structure above its own minimum. Its phonon energy is from the cell's curvature along Q about that minimum, and its Huang–Rhys factor counts the phonons in its relaxation. A barrier on the curves is the least classical energy at which the two states meet, with the carrier at its band's edge. Tunnelling or a crossing off the line can make a real activation energy far lower, and a repulsive centre's field adds to it. Marcus's is (released − λ)²/4λ, for the mean relaxation energy λ, where the two are within twofold. A capture is inverted if it releases more than the final charge's relaxation energy. Light's energies are vertical ones, between the level and that band's edge. They're given where they lie in the gap and both charges keep the carrier on the defect, and don't show that it glows. A width is at half height, for a Gaussian. It takes one vibration along the line for all those in the cell, and so is narrower than they would give wherever soft and stiff ones both take part. A cross-section is for direct capture by many phonons alone, into one final structure, and is the coefficient over √(3kT/m), with the density-of-states mass. It leaves out capture through excited or hydrogen-like states, other vibrations, Auger capture and light, so a real one can be far larger. The carrier is taken to be in its band, though many oxides trap holes by themselves. A host's atom between the sites, with an empty site beside it, has sometimes just swung aside by about 1 Å, with its bonds whole. A small v is a vacancy.", "notes_with_values_in_HSE06_unless_they_name_another_method": ["In this host HSE06 traps a hole with no defect, about 0.35 eV from its band's edge. So a defect binds one only by as much as its level is deeper than that.", "Some of these results are doubtful; see the notes after them."], "band_gap_eV": {"HSE06": 5.62, "DD-r²SCAN": 6.33, "HISS": 6.49, "r²SCAN": 4.47}, "level_above_valence_band_eV": {"HSE06": 2.09, "DD-r²SCAN": 2.27, "HISS": 2.71, "r²SCAN": 1.05}, "distance_between_the_minima_u½Å": {"HSE06": 4.44, "DD-r²SCAN": 4.34, "HISS": 4.46, "r²SCAN": 4.39}, "longest_move_of_an_atom_Å": {"HSE06": 0.6, "DD-r²SCAN": 0.59, "HISS": 0.62, "r²SCAN": 0.58}, "part_of_each_relaxation_energy_from_ions_beyond_the_cell_eV": 0.29, "states": [{"charge": 1, "net_spin_μB": 0, "structure_in_HSE06": "One F lies 0.71 Å from a 3-fold site of O, with 1 Zr at 2.08 Å, 1 Hf at 2.12 Å and 5 O at 2.17 to 2.54 Å. One O lies between the sites, with 1 O at 1.43 Å, 2 Hf at 2.09 to 2.25 Å and 1 Zr at 2.36 Å. Those two atoms are 2.17 Å apart.", "relaxation_is_a_rough_one_from_an_extended_curve_in": "r²SCAN", "relaxation_energy_eV": {"HSE06": 2.83, "DD-r²SCAN": 2.87, "HISS": 3.42, "r²SCAN": 2.04}, "phonon_energy_meV": {"HSE06": 51, "DD-r²SCAN": 53, "HISS": 54, "r²SCAN": 48}, "Huang_Rhys_factor": {"HSE06": 54.0, "DD-r²SCAN": 53.0, "HISS": 61.0, "r²SCAN": 40.0}}, {"charge": 0, "net_spin_μB": 1, "structure_in_HSE06": "One F lies between the sites, with 2 Zr at 2.12 to 2.50 Å, 1 Hf at 2.14 Å and 5 O at 2.25 to 2.62 Å. One O lies between the sites, with 3 O at 2.04 to 2.51 Å, 2 Hf at 2.09 to 2.14 Å, 1 Zr at 2.23 Å and 1 F at 2.25 Å. A 3-fold site of O is empty, 1.10 Å from the F and 1.22 Å from the O. Those two atoms are 2.25 Å apart.", "relaxation_is_a_rough_one_from_an_extended_curve_in": "HSE06, DD-r²SCAN, HISS and r²SCAN", "relaxation_energy_eV": {"HSE06": 4.02, "DD-r²SCAN": 4.23, "HISS": 4.5, "r²SCAN": 3.72}, "phonon_energy_meV": {"HSE06": 34, "DD-r²SCAN": 35, "HISS": 35, "r²SCAN": 32}, "Huang_Rhys_factor": {"HSE06": 110.0, "DD-r²SCAN": 120.0, "HISS": 120.0, "r²SCAN": 110.0}}], "electron_capture": {"reaction": "F_O–O_i(+1) + e⁻ → F_O–O_i(0)", "centre": "attractive", "energy_released_eV": {"HSE06": 3.53, "DD-r²SCAN": 4.06, "HISS": 3.79, "r²SCAN": 3.42}, "barrier_rests_on_an_extended_curve_in": "HSE06, DD-r²SCAN, HISS and r²SCAN", "barrier_on_the_curves_eV": {"HSE06": 0.02, "DD-r²SCAN": 0.0, "HISS": 0.04, "r²SCAN": 0.01}, "Marcus's_barrier_eV": {"HSE06": 0.0, "DD-r²SCAN": 0.02, "HISS": 0.0, "r²SCAN": 0.03}, "no_cross_section": "No usable electron–phonon coupling was obtained."}, "hole_capture": {"reaction": "F_O–O_i(0) + h⁺ → F_O–O_i(+1)", "centre": "neutral", "energy_released_eV": {"HSE06": 2.09, "DD-r²SCAN": 2.27, "HISS": 2.71, "r²SCAN": 1.05}, "barrier_on_the_curves_eV": {"DD-r²SCAN": 0.08, "HISS": 0.07}, "Marcus's_barrier_eV": {"HSE06": 0.13, "DD-r²SCAN": 0.12, "HISS": 0.1, "r²SCAN": 0.29}, "no_cross_section": "No usable electron–phonon coupling was obtained."}, "agreement_between_methods": {"the_level_lies": {"in the gap's lower half": "HSE06, DD-r²SCAN, HISS and r²SCAN"}, "the_lower_barrier_on_the_curves_is": {"the electron's": "HSE06, DD-r²SCAN and r²SCAN", "neither, within 0.05 eV or both too high": "HISS"}, "the_electron's_capture_is": {"not inverted": "HSE06, DD-r²SCAN, HISS and r²SCAN"}, "the_hole's_capture_is": {"not inverted": "HSE06, DD-r²SCAN, HISS and r²SCAN"}, "range_of_λ_among_the_hybrids_as_percent_of_its_mean": 15}, "atoms_in_HSE06": {"orbital_that_takes_the_carrier": "By Löwdin's projections at x = 0.5 and one k-point, which can make like atoms differ, it has 44% on O1 (mostly p) and 40% on O2 (mostly p), and 1% on the half of the atoms that is furthest from the defect.", "bonds_and_near_distances_that_change_most_Å_from_+1_to_0": ["O2–O1 1.427 → 2.044", "Zr3–F1 2.824 → 2.503", "Hf1–F1 2.898 → 3.125", "Hf1–O2 2.407 → 2.217", "Zr2–O1 2.365 → 2.228", "Hf2–O5 2.344 → 2.464"], "columns": "atom | place at x = 0, in Å from the defect's middle | move to x = 1, in Å | moments at x = 0 and 1, in μB | Bader charges likewise", "nearest_atoms": ["O1 | -0.31 -0.14 1.03 | 0.45 -0.29 -0.27 | 0.00 0.52 | -0.70 -0.99", "F1 | 0.31 0.14 -1.03 | -0.05 0.30 -0.28 | 0.00 0.02 | -0.80 -0.80", "O2 | -1.08 -0.23 2.23 | -0.14 -0.11 0.05 | 0.00 0.39 | -0.75 -1.11", "Zr1 | 0.76 -1.30 -2.45 | -0.01 0.02 0.00 | 0.00 0.00 | 2.75 2.75", "Hf1 | -1.79 -1.39 0.24 | 0.08 0.07 0.11 | 0.00 0.00 | 2.75 2.76", "Hf2 | 1.07 1.52 0.41 | -0.01 -0.06 0.00 | 0.00 0.01 | 2.81 2.80", "Zr2 | 0.75 -1.26 2.82 | -0.07 0.03 -0.05 | 0.00 0.00 | 2.74 2.74", "O3 | 1.61 0.53 2.26 | -0.03 0.06 0.08 | 0.00 0.00 | -1.35 -1.34", "O4 | -1.05 -0.24 -3.09 | -0.02 -0.01 -0.05 | 0.00 0.00 | -1.36 -1.35", "O5 | -0.57 2.49 -0.95 | -0.06 0.11 -0.02 | 0.00 0.00 | -1.38 -1.36", "O6 | 1.67 0.37 -3.15 | 0.05 -0.05 -0.09 | 0.00 0.00 | -1.36 -1.36", "O7 | 2.75 0.47 -0.38 | -0.03 -0.03 -0.02 | 0.00 0.01 | -1.38 -1.38", "O8 | -0.43 -2.64 1.53 | -0.03 -0.11 0.02 | 0.00 0.00 | -1.39 -1.38", "O9 | -2.47 0.37 -0.49 | 0.07 0.04 0.06 | 0.00 0.00 | -1.38 -1.39", "Zr3 | -1.89 1.42 -2.26 | 0.04 -0.01 0.02 | 0.00 0.00 | 2.75 2.76", "Zr4 | -2.00 1.63 2.87 | 0.03 -0.10 -0.02 | 0.00 0.01 | 2.74 2.74"]}, "curves_in_HSE06": {"columns": "x | Q in u½Å | the cell's energy in eV above its own minimum, of F_O–O_i(+1) | of F_O–O_i(0). Brackets mark a point that the curve leaves out, as one charge's electrons are changing their state there or before it, and a dash one that wasn't obtained.", "points": ["-0.54 | -2.40 | 2.632 | –", "-0.42 | -1.85 | 1.433 | –", "-0.29 | -1.29 | 0.632 | –", "-0.17 | -0.75 | 0.195 | (3.594)", "0.00 | 0.00 | 0.000 | (3.338)", "0.17 | 0.74 | 0.146 | 2.596", "0.33 | 1.48 | 0.512 | 1.607", "0.50 | 2.22 | 1.011 | 0.844", "0.67 | 2.96 | 1.565 | 0.348", "0.83 | 3.70 | 2.099 | 0.081", "1.00 | 4.44 | 2.544 | 0.000", "1.22 | 5.40 | (2.977) | 0.118", "1.49 | 6.62 | (3.445) | 0.572", "1.79 | 7.93 | – | 1.391", "2.09 | 9.28 | – | 2.623"]}, "host_crystal": {"primitive_cell_Å": ["0.0000 5.0511 0.0000", "-0.0077 0.0000 5.0781", "5.2654 0.0000 -0.0080"], "supercell_matrix": [[-2, 1, -1], [1, -2, -1], [-1, -2, 1]], "nearest_image_Å": 12.5, "means_over_directions_in_r²SCAN": {"optical_permittivity": 4.88, "static_permittivity": 23.6, "mean_longitudinal_optical_phonon_meV": 83}, "masses_of_one_band_and_valley_in_HSE06": {"electron": {"density_of_states": 1.8, "harmonic_mean": 1.8}, "hole": {"density_of_states": 2.5, "harmonic_mean": 1.7}}}, "notes_on_the_results": {"notes_with_values_in_HSE06_unless_they_name_another_method": ["This F_O–O_i(+1) lies 0.35 eV above the lowest that was found at that charge, which lies on site 1 of O's 4 kinds (1 Hf and 2 Zr at a mean 2.11 Å in the crystal). The level between the two charges' lowest states, which needs a change of site, is at 2.44 eV from the valence band's edge.", "At the other charge's structure F_O–O_i(+1) has a lower electronic state than the one whose values are given: by 0.34 eV in HSE06 (net spin 0 μB), 0.43 eV in DD-r²SCAN (net spin 0 μB) and 0.48 eV in HISS (net spin 0 μB).", "In F_O–O_i(0), F has left its site.", "F_O–O_i(0) is never the lowest charge (a negative U), by at least 0.54 eV: +1 and -1 are equal at 1.90 eV from the valence band's edge, though their lowest states and its own aren't all on one kind of site.", "In HSE06 and HISS an atom moves by over 0.6 Å, so one straight vibration describes the change only roughly."]}, "run_times": ["HSE06 relaxation and search for lower electronic states in our DFT code, 4 runs (145 atoms): 30 to 69 s each on one H100.", "HSE06 in our DFT code: both charges' relaxations, the points of both curves, and the searches for lower electronic states (145 atoms): 300 s on one H100.", "HSE06 relaxation of the perfect supercell, and band edges in the primitive cell, in our DFT code (144 atoms): 24 s on one H200.", "HSE06 electron–phonon couplings with the band edges in our DFT code (145 atoms): 61 s on one H100.", "DD-r²SCAN in our DFT code: both charges' relaxations, the points of both curves, and the searches for lower electronic states (145 atoms): 302 s on one H100.", "DD-r²SCAN relaxation of the perfect supercell, and band edges in the primitive cell, in our DFT code (144 atoms): 31 s on one H200.", "HISS in our DFT code: both charges' relaxations, the points of both curves, and the searches for lower electronic states (145 atoms): 332 s on one H100.", "HISS relaxation of the perfect supercell, and band edges in the primitive cell, in our DFT code (144 atoms): 34 s on one H200.", "r²SCAN in our DFT code: both charges' relaxations, the points of both curves, and the searches for lower electronic states (145 atoms): 1,315 s on 32 vCPUs (AMD EPYC 9755).", "r²SCAN relaxation of the perfect supercell, and band edges in the primitive cell, in our DFT code (144 atoms): 30 s on 32 vCPUs (AMD EPYC)."]}